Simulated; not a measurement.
{"formula": "TlCaZrF7", "space_group": "Cmcm", "property": "spin–orbit splittings at the band edges", "method": {"name": "r²SCAN with spin–orbit coupling", "program": "dft", "known_error": "In our tests on 11 semiconductors with no atom heavier than tellurium, r²SCAN's split-off energies were typically 5% under the measured ones (in Carrier and Wei, arXiv:cond-mat/0403409), while its gaps are usually too narrow, and its spin splittings have had only one test against measurement (Sakano et al., arXiv:1205.3005)."}, "notes": ["The bands, and so the gap, were made self-consistent with spin–orbit coupling, with no atom moved.", "The crystal has an inversion, which with time reversal keeps every level twofold, so no band's spins are split.", "Coordinates of k are in the reciprocal axes of the conventional cell.", "The remaining notes are on the crystal's structure and ground state.", "The gap of a halide in r²SCAN is typically 25 to 35% too narrow, by our tests.", "With spin–orbit coupling a gap in r²SCAN is usually too narrow, so it needn't be nearer the real one than the gap without."], "structure": {"cell": {"a": 6.894, "b": 11.119, "c": 8.531}, "sites": [["Tl", "4a", 0, 0, 0], ["Ca", "4c", 0, 0.3096, 0.25], ["Zr", "4c", 0, 0.6951, 0.25], ["F", "4c", 0, 0.5119, 0.25], ["F", "8f", 0, 0.295, 0.5133], ["F", "8g", 0.1758, 0.8504, 0.25], ["F", "8g", 0.2066, 0.1432, 0.25]], "relaxed_in": "r²SCAN", "starting_structure": "a calculated one from the Materials Project"}, "values": {"r²SCAN_gap_without_the_coupling_eV": 5.93, "r²SCAN_gap_with_the_coupling_eV": 5.61, "valence_top_at": "zone-boundary point k = (0, 1, 0)", "conduction_bottom_at": "zone-boundary point k = (0.5, 0.5, 0)", "valence_spin_splitting_meV": 0, "valence_spin_splitting_coefficient_α_eV_Å": 0, "conduction_spin_splitting_meV": 0, "conduction_spin_splitting_coefficient_α_eV_Å": 0}, "ground_state": {"method": "r²SCAN", "program": "dft", "energy_above_hull_meV_per_atom": 2, "magnetic_order": "none"}, "notes_on_the_results": {"notes": ["Without the coupling, neither edge is a threefold level that lies clear of the other bands, so no split-off energy is given."]}, "run_times": {"this_property": ["r²SCAN+SOC single point with band energies (20 atoms, 36 k-points, with a search for the band edges over many further k-points): 24 s on 16 vCPUs (Intel Xeon)."]}}